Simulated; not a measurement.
{"material": "amorphous SiO₂/largely crystalline HfO₂ with an oxide layer of 50% Sn and 50% Ti, at 10.9×10¹⁴ cations/cm²", "family": "thinner and thicker dipole layers between amorphous silica and largely crystalline hafnia", "design": {"dopant": "Ti", "codopant": "Sn", "share": 50, "cations": 12}, "added_cations_1e14_per_cm2": {"Sn": 5.44, "Ti": 5.44}, "method": "Learned potentials made this structure. NEP89 quenched the two films, and PET-MAD relaxed them, and then, with every mass set to 25 u, melted the middle of the stack at 5000 K, held it at 3200 K for 4.5 ps, cooled it to 1400 K in 9 ps and then to 100 K, and relaxed it. r²SCAN at 500 eV (PAW, Γ point, dipole correction) then relaxed it for up to 12 steps, towards 0.12 eV/Å. Atoms tagged 0 stayed where the potentials put them, and those tagged 2 moved as one body. The undoped stacks' and crystalline oxides' values were calculated beforehand in the DFT code, with the same PAW files. A threshold shift is the vacuum step of a blank, which is the same stack with a layer of HfO₂, less this stack's. The blank's layer has as many cations as this one. What HSE06 adds to the blank is taken from a blank with eight. No cell was tested for whether bonds still join the silica to the hafnia.", "check_against_measurements": "At this dose the method failed its check. With La, Al and Y, mean shifts from the blank were 0.37 V off, where predicting no shift gives 0.29, though the three came out in the measured order. From the stack with no layer, which wasn't the check's zero, they were 0.20 V off. The measured values were interpolated or scaled from other doses, and the other elements and quantities are unchecked at this one. No measured shift was compared for Sn. Measured with Ti alone, in other stacks: about +0.25 V for 1 nm of its oxide (Maeng et al., Applied Physics Letters 96, 082905, 2010).", "limits": "There is no silicon channel, gate metal or fixed charge, and the layer was put at the interface by hand. The potentials have no explicit long-range electrostatics. PET-MAD's energies favour large dipoles more than r²SCAN's do, so it probably exaggerates differences between layers. The slab's free faces can set its gap. The melt's height is fixed by an assumed volume for each oxide, which the added thickness mostly repeats.", "note": "This is one small glass. Its step scatters from glass to glass by 0.6 to 1.2 V, depending on the layer, so only the mean of many is a prediction. A state's shares are as the DFT code divides it among the atoms, and another division would give other shares.", "zero_of_the_shifts": "The blank only adds HfO₂ to HfO₂, which should shift nothing, yet its vacuum step lies 0.41 ± 0.05 V from that of the stack with no layer, for an unknown cause. So the zero of these shifts is unsure by about that much, and those from the blank were mostly more negative than the measured ones. This layer's mean shift is negative from the blank and positive from the stack with no layer, so the calculation doesn't show which way it moves a threshold.", "threshold_shift_of_all_cells_V": {"mean": -0.137, "standard_error": 0.065, "cells": 120, "mean_from_the_stack_with_no_layer": 0.294}, "r2SCAN": {"vacuum_step_hafnia_less_silica_eV": -1.345, "slab_gap_eV": 2.761, "highest_filled_state_shares": {"Si": 0.0, "O": 0.95, "Hf": 0.05, "Ti": 0.0, "Sn": 0.0}, "lowest_empty_state_shares": {"Si": 0.0, "O": 0.19, "Hf": 0.02, "Ti": 0.76, "Sn": 0.03}, "threshold_shift_V": -0.269, "largest_force_left_eV_per_angstrom": 0.372, "dopants": {"Sn": {"effective_coordination_number": 5.12, "oxygen_bond_angstrom": 2.025, "share_of_its_oxygens_on_Si": 0.15, "share_of_its_oxygens_on_Hf": 0.74}, "Ti": {"effective_coordination_number": 4.55, "oxygen_bond_angstrom": 1.892, "share_of_its_oxygens_on_Si": 0.17, "share_of_its_oxygens_on_Hf": 0.71}}, "Si_O_Si_bridges": 44, "oxygens_on_one_Si": 8, "O_O_bonds": 0}, "structure_from_the_learned_potentials": {"cell_angstrom": [10.5, 10.5, 30.0], "elements": "Si O Si O O Si Si O Si O O O O Si O Si O O O O Si O Si O O Si Si Si O O O O Si O O Si O O O Si O O O Si O Si O O O O O O O Si Si O O O O O O O Si Si Si O Si O O Si O O Hf Hf Hf Hf Hf O O O Hf Hf O Hf Hf O O O O O O Hf O O O O O O Hf Hf O Hf O O O O O O Hf O O O Hf O Hf O Hf Hf O O O O O Hf O Hf O O O O O Hf Hf O Hf Hf O O O O O O O O Ti O Sn O O Ti Sn Sn Sn O O O O O O O O Ti O O Ti O O Ti Sn O O O Sn O O O O O Ti O", "tags": "111100101001000000000101111000010101001010100010101100110001111111110011222122222111221121121212111112121112121222121121221212121221122121112122111111111111111111111111111111111111", "positions_angstrom": [[7.247, 4.804, 8.956], [3.351, 1.36, 14.548], [9.648, 0.705, 14.12], [7.896, 8.236, 13.91], [0.617, 8.298, 5.63], [5.634, 7.336, 8.31], [5.645, 4.994, 12.697], [6.863, 6.361, 8.76], [7.271, 7.656, 12.517], [8.092, 10.269, 7.706], [0.619, 5.64, 5.765], [5.008, 8.057, 9.593], [3.835, 1.949, 5.139], [0.667, 4.243, 6.595], [4.625, 6.351, 7.484], [8.202, 0.136, 6.111], [4.425, 3.103, 7.381], [7.179, 9.641, 5.299], [0.771, 4.534, 8.194], [8.822, 2.155, 8.34], [4.677, 1.736, 8.219], [6.422, 3.696, 9.885], [8.435, 2.931, 6.973], [2.165, 10.252, 9.851], [6.526, 6.31, 13.028], [3.168, 6.061, 11.382], [3.202, 0.732, 10.632], [1.352, 7.004, 6.225], [7.817, 1.752, 5.988], [5.42, 7.312, 5.138], [9.778, 3.491, 6.273], [10.36, 8.816, 10.06], [3.579, 0.453, 5.782], [8.736, 2.531, 11.38], [2.006, 3.444, 6.163], [4.723, 8.617, 11.087], [9.753, 10.49, 5.631], [1.272, 7.04, 7.859], [3.541, 7.639, 11.646], [5.799, 8.831, 5.704], [4.3, 10.167, 11.173], [2.869, 7.014, 5.677], [2.575, 1.652, 11.809], [7.788, 0.97, 8.754], [6.238, 1.427, 8.543], [0.658, 9.84, 6.127], [8.453, 4.792, 10.093], [2.009, 0.063, 5.572], [0.032, 6.302, 10.118], [0.725, 9.852, 7.736], [7.893, 0.4, 10.257], [0.715, 1.097, 13.938], [3.978, 0.544, 7.36], [3.627, 3.347, 5.985], [10.017, 7.554, 11.018], [10.407, 0.829, 10.142], [5.976, 8.555, 7.297], [4.214, 4.76, 5.386], [7.401, 4.099, 7.496], [2.193, 5.53, 12.555], [8.422, 7.475, 11.385], [3.883, 1.785, 9.617], [7.663, 3.675, 11.011], [1.159, 5.904, 9.036], [9.127, 0.972, 11.144], [4.606, 5.269, 11.478], [0.643, 10.056, 9.38], [6.864, 3.927, 12.403], [4.566, 9.791, 5.221], [4.319, 6.324, 5.881], [9.196, 0.264, 12.603], [2.546, 5.795, 9.891], [7.092, 4.382, 23.33], [9.68, 2.629, 24.429], [4.429, 9.631, 24.422], [2.993, 4.16, 19.587], [9.682, 9.628, 24.426], [8.533, 0.882, 24.854], [5.683, 6.13, 22.846], [2.962, 6.131, 23.041], [1.846, 4.382, 23.333], [5.464, 6.151, 20.684], [4.532, 4.363, 20.956], [0.269, 2.704, 20.733], [9.679, 6.127, 24.428], [5.724, 4.384, 24.805], [9.586, 1.005, 20.763], [9.557, 4.291, 21.111], [0.473, 7.884, 24.795], [3.706, 6.027, 19.322], [1.708, 7.35, 17.91], [1.846, 7.882, 23.325], [9.808, 3.259, 18.817], [8.532, 4.382, 24.857], [4.074, 2.348, 19.728], [0.472, 4.377, 24.803], [1.955, 3.662, 14.555], [1.615, 0.918, 21.148], [0.069, 6.288, 17.27], [0.218, 9.745, 20.734], [1.624, 2.52, 19.054], [7.095, 7.876, 23.327], [1.027, 1.398, 16.708], [2.959, 2.634, 23.045], [6.527, 0.772, 21.151], [9.697, 4.861, 13.408], [4.119, 8.468, 18.004], [0.434, 2.624, 22.847], [5.854, 2.791, 20.644], [8.214, 6.128, 23.035], [1.614, 9.413, 16.099], [5.68, 2.64, 22.846], [7.096, 0.882, 23.327], [2.959, 9.632, 23.034], [7.992, 7.933, 18.535], [5.722, 0.883, 24.794], [5.548, 10.063, 17.204], [5.558, 9.362, 20.843], [8.533, 7.874, 24.854], [6.838, 7.796, 21.198], [8.208, 2.633, 23.04], [3.282, 7.885, 24.852], [4.106, 9.493, 15.692], [4.43, 2.633, 24.431], [6.221, 1.258, 18.416], [1.843, 0.881, 23.327], [10.093, 6.974, 15.319], [3.282, 0.88, 24.853], [9.718, 8.358, 17.371], [0.431, 9.633, 22.841], [5.723, 7.882, 24.798], [3.061, 7.894, 16.393], [6.175, 5.653, 17.061], [3.282, 4.385, 24.862], [4.431, 6.132, 24.431], [7.983, 0.644, 19.492], [5.682, 9.627, 22.838], [1.482, 8.14, 20.95], [6.398, 6.636, 18.835], [7.75, 2.624, 19.923], [0.438, 6.127, 22.848], [5.948, 1.015, 15.88], [0.473, 0.876, 24.801], [8.205, 9.629, 23.045], [0.532, 3.147, 17.496], [8.841, 2.002, 14.655], [2.908, 7.898, 19.573], [6.428, 4.084, 18.372], [3.759, 9.902, 20.099], [8.591, 8.234, 15.55], [2.733, 0.866, 19.34], [8.767, 3.939, 14.84], [0.677, 6.182, 13.708], [4.528, 6.406, 16.105], [9.187, 6.073, 18.802], [0.289, 7.639, 12.439], [6.096, 8.581, 11.938], [1.107, 10.101, 18.855], [1.769, 4.146, 21.1], [7.834, 6.634, 16.548], [6.973, 4.634, 21.076], [8.461, 4.422, 19.794], [4.298, 7.748, 21.076], [9.528, 10.015, 15.26], [2.76, 0.376, 15.943], [10.021, 4.342, 16.362], [3.627, 0.758, 17.51], [0.035, 10.23, 17.168], [3.443, 4.781, 15.266], [4.836, 4.429, 13.947], [9.012, 9.148, 19.873], [6.606, 9.468, 19.089], [5.987, 2.637, 16.941], [4.368, 3.875, 16.818], [1.514, 4.698, 17.842], [9.141, 0.601, 17.826], [2.076, 6.33, 15.25], [7.045, 4.076, 15.811], [2.128, 2.124, 13.522], [7.221, 8.964, 16.751]]}, "structure_after_r2SCAN": {"cell_angstrom": [10.5, 10.5, 30.0], "elements": "Si O Si O O Si Si O Si O O O O Si O Si O O O O Si O Si O O Si Si Si O O O O Si O O Si O O O Si O O O Si O Si O O O O O O O Si Si O O O O O O O Si Si Si O Si O O Si O O Hf Hf Hf Hf Hf O O O Hf Hf O Hf Hf O O O O O O Hf O O O O O O Hf Hf O Hf O O O O O O Hf O O O Hf O Hf O Hf Hf O O O O O Hf O Hf O O O O O Hf Hf O Hf Hf O O O O O O O O Ti O Sn O O Ti Sn Sn Sn O O O O O O O O Ti O O Ti O O Ti Sn O O O Sn O O O O O Ti O", "tags": "111100101001000000000101111000010101001010100010101100110001111111110011222122222111221121121212111112121112121222121121221212121221122121112122111111111111111111111111111111111111", "positions_angstrom": [[7.293, 4.814, 8.948], [3.567, 1.689, 14.111], [9.862, 0.86, 13.96], [8.163, 8.324, 13.772], [0.617, 8.298, 5.63], [5.634, 7.336, 8.31], [5.825, 5.03, 12.686], [6.863, 6.361, 8.76], [7.405, 7.684, 12.481], [8.092, 10.269, 7.706], [0.619, 5.64, 5.765], [5.015, 8.069, 9.591], [3.835, 1.949, 5.139], [0.667, 4.243, 6.595], [4.625, 6.351, 7.484], [8.202, 0.136, 6.111], [4.425, 3.103, 7.381], [7.179, 9.641, 5.299], [0.771, 4.534, 8.194], [8.822, 2.155, 8.34], [4.677, 1.736, 8.219], [6.548, 3.685, 9.915], [8.435, 2.931, 6.973], [2.22, 10.178, 9.833], [6.626, 6.386, 13.082], [3.369, 5.961, 11.244], [3.217, 0.689, 10.618], [1.352, 7.004, 6.225], [7.817, 1.752, 5.988], [5.42, 7.312, 5.138], [9.778, 3.491, 6.273], [10.408, 8.801, 10.053], [3.579, 0.453, 5.782], [8.903, 2.585, 11.32], [2.006, 3.444, 6.163], [4.778, 8.592, 11.105], [9.753, 10.49, 5.631], [1.272, 7.04, 7.859], [3.65, 7.533, 11.661], [5.799, 8.831, 5.704], [4.28, 10.124, 11.252], [2.869, 7.014, 5.677], [2.52, 1.692, 11.666], [7.788, 0.97, 8.754], [6.238, 1.427, 8.543], [0.658, 9.84, 6.127], [8.562, 4.84, 10.006], [2.009, 0.063, 5.572], [0.186, 6.259, 10.141], [0.725, 9.852, 7.736], [7.947, 0.45, 10.267], [0.753, 1.642, 13.714], [3.978, 0.544, 7.36], [3.627, 3.347, 5.985], [10.141, 7.519, 11.0], [10.475, 0.835, 10.033], [5.976, 8.555, 7.297], [4.214, 4.76, 5.386], [7.401, 4.099, 7.496], [2.367, 5.234, 12.298], [8.547, 7.415, 11.36], [3.929, 1.738, 9.628], [7.832, 3.733, 10.981], [1.253, 5.88, 9.008], [9.238, 1.022, 11.062], [4.852, 5.273, 11.389], [0.694, 10.026, 9.359], [7.107, 4.043, 12.399], [4.566, 9.791, 5.221], [4.319, 6.324, 5.881], [9.381, 0.313, 12.506], [2.714, 5.78, 9.756], [7.874, 4.628, 22.956], [10.461, 2.875, 24.054], [5.211, 9.877, 24.047], [3.867, 4.294, 19.107], [10.463, 9.874, 24.052], [9.314, 1.128, 24.48], [6.465, 6.376, 22.471], [3.743, 6.377, 22.667], [2.627, 4.628, 22.958], [6.14, 6.344, 20.389], [5.224, 4.552, 20.656], [1.098, 2.956, 20.358], [10.46, 6.373, 24.054], [6.505, 4.63, 24.431], [10.298, 1.298, 20.312], [10.294, 4.447, 20.902], [1.254, 8.13, 24.42], [4.394, 6.237, 18.994], [2.362, 7.571, 17.563], [2.627, 8.128, 22.951], [10.646, 3.594, 18.573], [9.313, 4.628, 24.482], [4.824, 2.414, 19.454], [1.254, 4.623, 24.428], [2.052, 3.911, 14.601], [2.34, 1.141, 20.78], [0.662, 6.486, 16.999], [0.889, 9.994, 20.382], [2.376, 2.732, 18.628], [7.876, 8.123, 22.952], [1.632, 1.592, 16.361], [3.74, 2.88, 22.671], [7.286, 1.04, 20.736], [9.965, 4.829, 13.289], [4.852, 8.574, 17.562], [1.216, 2.87, 22.472], [6.571, 3.053, 20.278], [8.995, 6.374, 22.66], [2.345, 9.668, 15.703], [6.462, 2.886, 22.471], [7.878, 1.128, 22.953], [3.74, 9.878, 22.659], [8.66, 8.152, 18.294], [6.503, 1.129, 24.419], [6.162, 10.164, 16.848], [6.267, 9.601, 20.486], [9.314, 8.12, 24.48], [7.567, 8.056, 20.822], [8.99, 2.879, 22.666], [4.064, 8.131, 24.478], [4.803, 9.51, 15.206], [5.211, 2.879, 24.057], [6.968, 1.393, 17.814], [2.625, 1.127, 22.953], [10.588, 7.016, 15.095], [4.064, 1.126, 24.478], [10.339, 8.499, 17.076], [1.213, 9.879, 22.467], [6.505, 8.128, 24.424], [3.638, 8.038, 15.988], [6.697, 5.876, 16.869], [4.063, 4.631, 24.488], [5.212, 6.378, 24.056], [8.681, 0.933, 19.054], [6.463, 9.873, 22.464], [2.208, 8.408, 20.58], [7.125, 6.776, 18.609], [8.368, 2.965, 19.284], [1.22, 6.373, 22.474], [5.927, 1.194, 15.464], [1.254, 1.123, 24.426], [8.987, 9.875, 22.67], [1.235, 3.331, 17.062], [8.869, 1.982, 14.614], [3.615, 8.098, 19.198], [6.295, 4.257, 18.126], [4.464, 10.054, 19.667], [9.144, 8.343, 15.276], [3.402, 1.04, 18.99], [9.112, 3.919, 14.763], [1.025, 6.082, 13.522], [4.977, 6.362, 15.966], [9.887, 6.317, 18.586], [0.498, 7.589, 12.366], [6.203, 8.577, 11.876], [1.756, 10.313, 18.505], [2.574, 4.363, 20.632], [8.367, 6.783, 16.321], [7.712, 4.853, 20.72], [9.298, 4.663, 19.542], [5.02, 7.976, 20.719], [10.091, 10.096, 14.978], [3.66, 0.504, 15.471], [10.385, 4.433, 16.222], [4.23, 0.747, 17.211], [0.76, 10.453, 16.8], [3.66, 4.856, 15.304], [4.957, 4.417, 13.877], [9.681, 9.408, 19.551], [7.279, 9.707, 18.735], [6.149, 2.766, 16.632], [4.296, 3.554, 16.665], [2.196, 4.949, 17.228], [9.847, 0.813, 17.441], [2.627, 6.587, 14.835], [7.383, 4.204, 15.73], [2.241, 2.51, 13.285], [7.86, 9.145, 16.443]]}, "run_times": ["melt and quench of 2 cells with the learned potential PET-MAD, 64 runs (180 atoms): 2,502 to 6,397 s each on 4 vCPUs (AMD EPYC, Intel Xeon).", "r²SCAN relaxation, 127 runs (180 atoms): 124 to 801 s each on 16 vCPUs (AMD EPYC, Intel Xeon).", "HSE06 single point, 4 runs (180 atoms): 538 to 1,555 s each on 16 vCPUs (AMD EPYC, Intel Xeon)."]}